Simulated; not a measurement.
{"material": "amorphous SiO₂/largely crystalline HfO₂ with an oxide layer of 50% Lu and 50% Mo", "family": "dipole layers between amorphous silica and largely crystalline hafnia", "design": {"dopant": "Lu", "codopant": "Mo", "share": 50}, "added_cations_1e14_per_cm2": {"Lu": 3.63, "Mo": 3.63}, "method": "Learned potentials made this structure. NEP89 quenched the two films, and PET-MAD relaxed them, and then, with every mass set to 25 u, melted the middle of the stack at 5000 K, held it at 3200 K for 4.5 ps, cooled it to 1400 K in 9 ps and then to 100 K, and relaxed it. r²SCAN at 500 eV (PAW, Γ point, dipole correction) then relaxed it for up to 12 steps, towards 0.12 eV/Å. Atoms tagged 0 stayed where the potentials put them, and those tagged 2 moved as one body. The undoped stacks' and crystalline oxides' values were calculated beforehand in the DFT code, with the same PAW files. A threshold shift is the vacuum step of a blank, which is the same stack with a layer of HfO₂, less this stack's.", "check_against_measurements": "This method missed its check: for six elements, differences between mean shifts were 0.32 V off, where 0.25 was allowed and predicting no change gives 0.44. That supports a large change's direction, and not its size. The other quantities are unchecked. No measured shift was compared for Lu. No measured shift was compared for Mo.", "limits": "There is no silicon channel, gate metal or fixed charge, and the layer was put at the interface by hand. The potentials have no explicit long-range electrostatics. PET-MAD's energies favour large dipoles more than r²SCAN's do, so it probably exaggerates differences between layers. The slab's free faces can set its gap. The melt's height is fixed by an assumed volume for each oxide, which the added thickness mostly repeats.", "note": "This is one small glass. Its step scatters from glass to glass by 0.6 to 1.2 V, depending on the layer, so only the mean of many is a prediction. A state's shares are as the DFT code divides it among the atoms, and another division would give other shares.", "zero_of_the_shifts": "The blank only adds HfO₂ to HfO₂, which should shift nothing, yet its vacuum step lies 0.26 ± 0.05 V from that of the stack with no layer, for an unknown cause. So the zero of these shifts is unsure by about that much, and those from the blank were mostly more negative than the measured ones. This layer's mean shift is negative from the blank and positive from the stack with no layer, so the calculation doesn't show which way it moves a threshold.", "threshold_shift_of_all_cells_V": {"mean": -0.122, "standard_error": 0.081, "cells": 127, "mean_from_the_stack_with_no_layer": 0.147}, "r2SCAN": {"vacuum_step_hafnia_less_silica_eV": -1.557, "slab_gap_eV": 1.833, "highest_filled_state_shares": {"Si": 0.0, "O": 0.96, "Hf": 0.04, "Lu": 0.0, "Mo": 0.0}, "lowest_empty_state_shares": {"Si": 0.0, "O": 0.37, "Hf": 0.05, "Lu": 0.0, "Mo": 0.58}, "threshold_shift_V": -0.748, "largest_force_left_eV_per_angstrom": 0.08, "dopants": {"Lu": {"effective_coordination_number": 5.23, "oxygen_bond_angstrom": 2.195, "share_of_its_oxygens_on_Si": 0.47, "share_of_its_oxygens_on_Hf": 0.26}, "Mo": {"effective_coordination_number": 4.37, "oxygen_bond_angstrom": 1.81, "share_of_its_oxygens_on_Si": 0.05, "share_of_its_oxygens_on_Hf": 0.63}}, "Si_O_Si_bridges": 42, "oxygens_on_one_Si": 12, "O_O_bonds": 0}, "structure_from_the_learned_potentials": {"cell_angstrom": [10.5, 10.5, 30.0], "elements": "Si O Si Si Si O O Si O O Si O O O O O Si O Si O O O O Si O Si Si O O O O Si O O O Si Si Si O O O Si Si Si Si O Si O O O O O O Si O O Si O O O O O O O O O Si O O Si O O Hf Hf O O O O Hf O Hf O O O O O O O Hf O O O O Hf Hf O O O Hf Hf O O Hf Hf O O O Hf O O O O O O O Hf Hf O Hf O O O O O O O O Hf O Hf O Hf Hf O O Hf O Hf O Hf O Hf Hf O O O O Lu Mo O Mo Lu O O Lu Mo O O O O O O O Mo O O O O O Lu", "tags": "00010100000110000111010101100011010000111011011010101100001101001110101121222121112211121121222212212221221122112221221111221112121121122122111111111111111111111111111111", "positions_angstrom": [[4.517, 4.554, 6.249], [3.075, 4.313, 6.942], [4.161, 9.939, 6.266], [7.787, 6.5, 11.752], [8.043, 7.101, 6.332], [4.374, 0.486, 10.287], [4.951, 3.144, 5.592], [3.866, 0.668, 8.747], [1.1, 3.578, 8.609], [8.564, 9.489, 8.697], [5.426, 1.963, 6.609], [7.066, 0.234, 15.033], [10.15, 3.558, 13.038], [9.339, 2.092, 8.337], [1.422, 2.11, 6.502], [8.844, 5.83, 5.735], [1.598, 0.598, 7.082], [5.275, 10.157, 12.827], [2.021, 0.786, 12.768], [7.563, 9.815, 11.053], [9.036, 8.365, 6.394], [7.772, 2.428, 12.613], [6.899, 2.22, 7.175], [8.502, 3.775, 12.98], [2.257, 0.732, 8.561], [4.908, 6.827, 11.135], [8.496, 8.885, 10.191], [7.51, 6.721, 7.829], [4.508, 1.939, 7.963], [8.569, 0.456, 6.44], [1.892, 4.173, 11.85], [10.478, 7.765, 11.888], [5.689, 4.797, 7.356], [4.538, 8.4, 10.921], [2.621, 10.382, 6.047], [6.006, 6.187, 8.128], [9.541, 4.578, 6.451], [8.461, 1.982, 6.956], [1.384, 5.8, 13.918], [5.457, 6.181, 9.704], [10.062, 8.77, 10.717], [9.264, 9.726, 7.23], [7.682, 0.825, 16.414], [2.032, 5.742, 12.367], [1.624, 3.633, 7.056], [1.138, 10.424, 17.504], [0.054, 9.644, 14.146], [5.227, 0.574, 5.794], [6.214, 6.751, 12.154], [0.638, 4.596, 6.191], [5.656, 2.938, 14.444], [5.017, 7.252, 7.407], [7.752, 7.334, 14.911], [4.305, 9.883, 11.51], [9.304, 4.631, 8.084], [4.519, 5.859, 5.258], [5.155, 7.275, 5.781], [0.322, 10.137, 7.275], [9.106, 7.108, 12.638], [1.115, 1.68, 11.772], [6.736, 7.377, 5.397], [0.986, 6.594, 11.426], [4.384, 8.617, 5.359], [4.37, 9.854, 7.906], [8.027, 7.292, 10.352], [10.021, 3.438, 10.555], [0.575, 3.211, 11.77], [8.979, 3.137, 5.934], [3.562, 6.2, 11.883], [10.008, 3.449, 8.969], [1.201, 0.332, 14.09], [3.224, 1.768, 13.315], [3.649, 2.964, 23.222], [8.945, 7.259, 20.432], [8.892, 1.553, 22.737], [3.651, 1.591, 24.696], [1.902, 4.082, 22.92], [4.858, 4.937, 20.014], [0.15, 2.967, 23.217], [5.079, 2.558, 18.597], [3.622, 9.085, 19.656], [7.195, 2.412, 16.577], [5.398, 1.553, 22.736], [3.647, 6.851, 24.667], [1.807, 2.723, 18.855], [10.445, 0.99, 19.48], [1.998, 8.059, 18.83], [1.904, 9.338, 22.908], [0.198, 1.927, 17.586], [2.244, 5.493, 19.471], [7.15, 4.412, 24.741], [0.062, 3.07, 21.118], [3.646, 4.409, 24.742], [0.153, 8.221, 23.188], [5.398, 5.56, 24.306], [8.898, 4.078, 22.925], [1.197, 5.943, 16.94], [3.656, 9.647, 24.726], [8.903, 0.297, 24.314], [8.568, 4.069, 16.431], [5.398, 4.079, 22.93], [0.152, 4.412, 24.735], [7.152, 8.218, 23.192], [5.24, 2.961, 16.535], [0.149, 6.851, 24.66], [5.395, 6.806, 22.714], [6.921, 0.013, 17.588], [5.542, 6.628, 20.638], [5.407, 9.336, 22.911], [1.902, 6.811, 22.71], [8.74, 9.353, 19.663], [3.623, 4.134, 17.01], [7.147, 1.593, 24.698], [0.154, 9.649, 24.726], [0.152, 1.592, 24.687], [6.856, 9.274, 19.101], [3.654, 8.219, 23.19], [7.147, 6.852, 24.669], [5.47, 1.869, 20.516], [10.491, 3.539, 16.247], [7.19, 2.792, 20.936], [7.654, 5.581, 20.397], [8.894, 6.808, 22.711], [7.156, 9.648, 24.731], [9.107, 3.27, 18.432], [3.854, 7.834, 21.129], [10.085, 7.687, 18.568], [1.901, 5.56, 24.299], [3.709, 10.308, 17.968], [7.147, 2.965, 23.223], [10.171, 5.585, 19.744], [3.501, 3.913, 19.043], [8.899, 5.559, 24.301], [0.123, 8.24, 21.046], [7.079, 8.04, 20.99], [5.405, 0.297, 24.315], [1.906, 1.555, 22.735], [8.861, 3.912, 20.282], [8.902, 9.336, 22.909], [1.905, 0.297, 24.312], [8.303, 4.369, 14.479], [1.52, 1.75, 20.599], [0.31, 9.487, 19.394], [7.457, 7.654, 17.897], [1.956, 1.976, 16.264], [2.091, 10.312, 20.289], [8.95, 5.965, 16.611], [5.189, 9.773, 14.964], [4.372, 3.221, 13.257], [4.442, 1.183, 15.988], [6.934, 6.835, 16.384], [1.892, 4.293, 15.583], [9.267, 0.946, 16.594], [5.489, 7.821, 15.991], [7.503, 0.424, 12.783], [0.996, 6.446, 18.618], [3.528, 4.496, 14.131], [5.007, 3.668, 11.763], [10.367, 8.778, 15.486], [0.68, 8.444, 13.164], [8.066, 4.924, 11.88], [5.394, 10.432, 20.102], [9.267, 10.226, 13.46], [2.708, 0.294, 16.586], [2.763, 10.045, 12.061], [5.231, 7.931, 19.049], [3.57, 2.591, 20.873], [6.46, 5.032, 16.602], [3.044, 9.531, 15.424], [9.951, 6.851, 14.866]]}, "structure_after_r2SCAN": {"cell_angstrom": [10.5, 10.5, 30.0], "elements": "Si O Si Si Si O O Si O O Si O O O O O Si O Si O O O O Si O Si Si O O O O Si O O O Si Si Si O O O Si Si Si Si O Si O O O O O O Si O O Si O O O O O O O O O Si O O Si O O Hf Hf O O O O Hf O Hf O O O O O O O Hf O O O O Hf Hf O O O Hf Hf O O Hf Hf O O O Hf O O O O O O O Hf Hf O Hf O O O O O O O O Hf O Hf O Hf Hf O O Hf O Hf O Hf O Hf Hf O O O O Lu Mo O Mo Lu O O Lu Mo O O O O O O O Mo O O O O O Lu", "tags": "00010100000110000111010101100011010000111011011010101100001101001110101121222121112211121121222212212221221122112221221111221112121121122122111111111111111111111111111111", "positions_angstrom": [[4.517, 4.554, 6.249], [3.075, 4.313, 6.942], [4.161, 9.939, 6.266], [7.871, 6.667, 11.759], [8.043, 7.101, 6.332], [4.422, 0.559, 10.272], [4.951, 3.144, 5.592], [3.866, 0.668, 8.747], [1.1, 3.578, 8.609], [8.564, 9.489, 8.697], [5.426, 1.963, 6.609], [7.109, 0.748, 14.841], [10.216, 3.631, 13.032], [9.339, 2.092, 8.337], [1.422, 2.11, 6.502], [8.844, 5.83, 5.735], [1.598, 0.598, 7.082], [5.351, 10.307, 12.811], [2.206, 0.97, 12.687], [7.51, 9.952, 11.015], [9.036, 8.365, 6.394], [7.744, 2.711, 12.542], [6.899, 2.22, 7.175], [8.592, 3.982, 12.941], [2.257, 0.732, 8.561], [4.987, 6.925, 11.122], [8.494, 9.027, 10.212], [7.51, 6.721, 7.829], [4.508, 1.939, 7.963], [8.569, 0.456, 6.44], [1.819, 4.447, 11.704], [10.511, 8.03, 11.903], [5.689, 4.797, 7.356], [4.661, 8.505, 10.914], [2.621, 10.382, 6.047], [6.006, 6.187, 8.128], [9.541, 4.578, 6.451], [8.461, 1.982, 6.956], [1.409, 6.112, 13.802], [5.5, 6.233, 9.712], [10.046, 9.04, 10.765], [9.264, 9.726, 7.23], [7.668, 1.306, 16.251], [2.045, 5.98, 12.264], [1.624, 3.633, 7.056], [1.125, 10.954, 17.356], [0.122, 10.04, 14.089], [5.227, 0.574, 5.794], [6.286, 6.828, 12.158], [0.638, 4.596, 6.191], [5.788, 3.474, 14.356], [5.017, 7.252, 7.407], [7.842, 7.877, 14.959], [4.395, 9.976, 11.506], [9.304, 4.631, 8.084], [4.519, 5.859, 5.258], [5.155, 7.275, 5.781], [0.322, 10.137, 7.275], [9.149, 7.348, 12.66], [1.306, 1.88, 11.708], [6.736, 7.377, 5.397], [1.051, 6.928, 11.365], [4.384, 8.617, 5.359], [4.37, 9.854, 7.906], [8.082, 7.436, 10.358], [10.009, 3.449, 10.553], [0.622, 3.354, 11.728], [8.979, 3.137, 5.934], [3.602, 6.37, 11.85], [10.008, 3.449, 8.969], [1.37, 0.626, 14.044], [3.503, 1.872, 13.132], [3.617, 3.575, 23.048], [8.886, 7.836, 20.192], [8.86, 2.164, 22.563], [3.619, 2.203, 24.523], [1.87, 4.693, 22.746], [4.756, 5.584, 19.832], [0.118, 3.579, 23.044], [5.075, 3.147, 18.464], [3.573, 9.661, 19.48], [7.149, 2.852, 16.528], [5.366, 2.165, 22.562], [3.615, 7.463, 24.494], [1.807, 3.239, 18.684], [10.419, 1.552, 19.359], [1.999, 8.592, 18.646], [1.872, 9.95, 22.734], [0.2, 2.436, 17.465], [2.11, 5.982, 19.211], [7.118, 5.024, 24.567], [0.049, 3.665, 20.942], [3.614, 5.021, 24.569], [0.12, 8.833, 23.015], [5.366, 6.171, 24.132], [8.866, 4.69, 22.752], [1.151, 6.573, 16.667], [3.623, 10.259, 24.553], [8.87, 0.909, 24.14], [8.54, 4.49, 16.372], [5.365, 4.691, 22.757], [0.12, 5.023, 24.561], [7.12, 8.83, 23.019], [5.231, 3.494, 16.402], [0.117, 7.463, 24.486], [5.363, 7.418, 22.54], [6.834, 0.369, 17.283], [5.52, 7.226, 20.478], [5.375, 9.948, 22.738], [1.87, 7.423, 22.536], [8.706, 9.958, 19.443], [3.62, 4.684, 16.857], [7.115, 2.205, 24.524], [0.122, 10.261, 24.553], [0.119, 2.204, 24.514], [6.808, 9.834, 18.953], [3.622, 8.831, 23.016], [7.115, 7.463, 24.495], [5.448, 2.45, 20.377], [10.5, 4.073, 16.216], [7.15, 3.396, 20.784], [7.583, 6.165, 20.285], [8.862, 7.42, 22.537], [7.124, 10.26, 24.558], [9.066, 3.759, 18.341], [3.828, 8.457, 20.966], [10.066, 8.279, 18.352], [1.869, 6.171, 24.125], [3.656, 11.054, 17.912], [7.115, 3.577, 23.05], [10.083, 6.186, 19.532], [3.472, 4.469, 18.88], [8.867, 6.171, 24.127], [0.056, 8.82, 20.858], [7.044, 8.654, 20.817], [5.372, 0.909, 24.142], [1.873, 2.167, 22.561], [8.834, 4.498, 20.15], [8.87, 9.948, 22.735], [1.873, 0.909, 24.139], [8.382, 4.654, 14.407], [1.5, 2.319, 20.449], [0.275, 10.06, 19.234], [7.475, 8.029, 17.992], [1.944, 2.486, 16.07], [2.056, 10.873, 20.145], [8.924, 6.386, 16.589], [5.26, 10.202, 14.976], [4.489, 3.445, 13.156], [4.442, 1.72, 15.831], [7.01, 7.283, 16.398], [1.886, 4.748, 15.479], [9.243, 1.465, 16.477], [5.566, 8.259, 16.016], [7.559, 0.688, 12.67], [0.95, 7.034, 18.373], [3.422, 4.59, 13.953], [5.043, 3.977, 11.663], [10.372, 9.262, 15.465], [0.673, 8.739, 13.191], [8.264, 5.123, 11.812], [5.407, 11.03, 19.938], [9.408, 10.679, 13.331], [2.711, 0.826, 16.445], [2.84, 10.134, 12.043], [5.177, 8.533, 18.876], [3.547, 3.186, 20.715], [6.481, 5.48, 16.502], [3.164, 9.935, 15.463], [10.023, 7.301, 14.89]]}, "run_times": ["melt and quench of 2 cells with the learned potential PET-MAD, 64 runs (170 atoms): 2,502 to 6,261 s each on 4 vCPUs (AMD EPYC, Intel Xeon).", "r²SCAN relaxation, 128 runs (170 atoms): 121 to 1,230 s each on 16 vCPUs (AMD EPYC, Intel Xeon).", "HSE06 single point, 4 runs (170 atoms): 420 to 879 s each on 16 vCPUs (AMD EPYC)."]}